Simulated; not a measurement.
{"material": "amorphous Hf₀.₉La₀.₁O₁.₉₅ on Si₃Ge", "family": "amorphous insulators on silicon, germanium and other cubic channels", "design": {"channel": "Si3Ge", "host": "Hf", "guest": "La", "share": 0.1, "nitrogen": 0}, "what": "one periodic stack of amorphous Hf₀.₉La₀.₁O₁.₉₅ and Si₃Ge(001), with two interfaces", "formula": "Hf34La4Ge24O90Si64", "method": "A stack is periodic, with two abrupt interfaces on Si₃Ge(001), and has no native oxide, interlayer, hydrogen or fixed charge. The insulator has just enough extra anions to take the electrons of the faces' cut bonds. The channel is an unstrained, ordered cell of eight atoms, and not a random alloy. The insulator was melted and quenched between the faces by the learned potential PET-MAD, with every mass set to 25 u, under restraints that keep the channel whole, its back bonds free of anions, the anions apart and the film unpolarised. Then r²SCAN relaxed it for up to about eight steps at one k-point, with the channel's inner planes held, and lined up the two sides by the potentials at their atoms. The insulator's edges are medians over 6 cells of the glass alone, which PET-MAD quenched and r²SCAN relaxed. They are from PBE0 with 1/ε∞ of exact exchange, in one snapshot of PET-MAD's zero-point and 300 K vibrations. The channel's edges are HSE06's at r²SCAN's lattice, with the valence edge raised as spin–orbit coupling raises r²SCAN's. The code is our DFT code, but for the channel's lattice and spin–orbit shift and the glass's ε∞, which are VASP's.", "check_against_measurements": {"summary": "This method failed its check, against internal photoemission from one group on 12 channels and photoemission from seven groups on silicon. Between channels, a change in the insulator's conduction edge over the channel's valence edge was 0.68 eV off (root mean square), where 0.5 was allowed and predicting no change gives 0.70. A change of insulator was 0.69 eV off for electrons, against 0.64, and 0.87 for holes, against 0.92. Without silica, both were about twice as far off as predicting no change. Against internal photoemission, the conduction edges of insulators other than silica lay 0.5 eV too low on silicon, on average, and 0.5 eV too high on germanium. Barriers for holes were 0.7 eV too high on average, and Al₂O₃'s and HfO₂'s on silicon 0.9 to 2.3 eV too high. Nine of the alloy channels weren't compared, SiGe among them. The channel's gap, which the barrier for electrons subtracts, is unchecked, as are the density, the permittivity and the bonds.", "properties": {}}, "caveats": ["The potential feels no long-range field, and it sets where the ions near the interface end up, and so the interface's dipole. Melting eight pairs again in r²SCAN moved their mean barriers by up to 0.7 eV, and the standard errors leave that out.", "A stack has a gap if r²SCAN gives it over 0.3 eV at its one k-point. The others are averaged in, and the mean is unsound if they are the majority.", "By our own rule, a cell is partly crystallised if its cations' strongest Bragg peak is over half a perfect crystal's. Glassy ones have 0.15 to 0.4 of it, and some lie between.", "The hybrid's gaps of these glasses can miss those of real films by about 2 eV either way. Silica's is 9.9 eV against a measured 8.9 (Afanas'ev and Stesmans, 2000)."], "against_photoemission": "This very pair wasn't compared. In the check's HfO₂ on Si, the insulator's conduction edge over the channel's valence edge is 0.65 eV below the median of 3 series of measurements (whose values span 0.1 eV), and the barrier for holes is 1.12 eV above the median of 6 series of measurements (whose values span 0.6 eV). In the check's Hf₀.₉Si₀.₁O₂ on Si, the insulator's conduction edge over the channel's valence edge is 0.25 eV below one group's measured value, and the barrier for holes is 0.63 eV above one group's measured value. This design may miss by another amount.", "this_stack": {"electron_barrier_ev": 1.696, "hole_barrier_ev": 3.466, "r2scan_gap_at_one_k_point_ev": 1.162}, "mean_of_all_stacks": {"electron_barrier_ev": 1.855, "hole_barrier_ev": 3.307, "percent_with_a_gap": 100.0}, "partly_crystallised": false, "strongest_bragg_peak_of_the_cations": 0.335, "mean_atom_of_the_channel_faces": {"bonds_to_insulator_anions": 2.062, "bonds_to_insulator_cations": 0.0, "bonds_along_the_face": 0.0, "share_with_under_four_bonds": 0.0}, "largest_force_left_ev_angstrom": 0.13, "quench_ps": 13.8, "structure_from_learned_potential": {"lattice_angstrom": [[10.99, 0.0, 0.0], [0.0, 10.99, 0.0], [0.0, 0.0, 30.063]], "sites_fractional": [["Si", 0.028, 0.0031, 0.4526], ["Si", 0.2323, 0.2085, 0.4608], ["Si", 0.9784, 0.4821, 0.4526], ["Si", 0.2685, 0.7736, 0.457], ["Si", 0.4736, 0.9803, 0.4575], ["Si", 0.7712, 0.2798, 0.4693], ["Si", 0.5369, 0.5234, 0.4622], ["Si", 0.7546, 0.7189, 0.4573], ["Ge", 0.1273, 0.3623, 0.4156], ["Si", 0.3754, 0.1212, 0.4106], ["Ge", 0.132, 0.8687, 0.4058], ["Si", 0.3824, 0.6244, 0.4175], ["Ge", 0.6259, 0.3687, 0.4166], ["Si", 0.8743, 0.1274, 0.4198], ["Ge", 0.6318, 0.8716, 0.4183], ["Si", 0.8774, 0.6186, 0.4056], ["Si", 0.9963, 0.2452, 0.368], ["Ge", 0.253, 0.0028, 0.3624], ["Si", 0.9994, 0.7478, 0.3634], ["Ge", 0.2537, 0.4993, 0.3695], ["Si", 0.5, 0.2498, 0.3674], ["Ge", 0.7513, 0.0031, 0.3697], ["Si", 0.5023, 0.7498, 0.3685], ["Ge", 0.7451, 0.4932, 0.3643], ["Si", 0.1236, 0.1264, 0.3199], ["Si", 0.3764, 0.3736, 0.3199], ["Si", 0.1236, 0.6264, 0.3199], ["Si", 0.3764, 0.8736, 0.3199], ["Si", 0.6236, 0.1264, 0.3199], ["Si", 0.8764, 0.3736, 0.3199], ["Si", 0.6236, 0.6264, 0.3199], ["Si", 0.8764, 0.8736, 0.3199], ["Si", 0.9986, 0.0014, 0.2752], ["Si", 0.2514, 0.2486, 0.2752], ["Si", 0.9986, 0.5014, 0.2752], ["Si", 0.2514, 0.7486, 0.2752], ["Si", 0.4986, 0.0014, 0.2752], ["Si", 0.7514, 0.2486, 0.2752], ["Si", 0.4986, 0.5014, 0.2752], ["Si", 0.7514, 0.7486, 0.2752], ["Ge", 0.1236, 0.3736, 0.2295], ["Si", 0.3764, 0.1264, 0.2295], ["Ge", 0.1236, 0.8736, 0.2295], ["Si", 0.3764, 0.6264, 0.2295], ["Ge", 0.6236, 0.3736, 0.2295], ["Si", 0.8764, 0.1264, 0.2295], ["Ge", 0.6236, 0.8736, 0.2295], ["Si", 0.8764, 0.6264, 0.2295], ["Si", 0.9986, 0.2486, 0.1828], ["Ge", 0.2514, 0.0014, 0.1828], ["Si", 0.9986, 0.7486, 0.1828], ["Ge", 0.2514, 0.5014, 0.1828], ["Si", 0.4986, 0.2486, 0.1828], ["Ge", 0.7514, 0.0014, 0.1828], ["Si", 0.4986, 0.7486, 0.1828], ["Ge", 0.7514, 0.5014, 0.1828], ["Si", 0.1236, 0.1264, 0.1371], ["Si", 0.3764, 0.3736, 0.1371], ["Si", 0.1236, 0.6264, 0.1371], ["Si", 0.3764, 0.8736, 0.1371], ["Si", 0.6236, 0.1264, 0.1371], ["Si", 0.8764, 0.3736, 0.1371], ["Si", 0.6236, 0.6264, 0.1371], ["Si", 0.8764, 0.8736, 0.1371], ["Si", 0.9957, 0.9995, 0.0918], ["Si", 0.2498, 0.2487, 0.0919], ["Si", 0.9975, 0.5011, 0.0918], ["Si", 0.2447, 0.752, 0.0893], ["Si", 0.4993, 0.0004, 0.0912], ["Si", 0.7448, 0.2575, 0.0913], ["Si", 0.4986, 0.5013, 0.0912], ["Si", 0.7504, 0.7534, 0.0907], ["Ge", 0.1123, 0.3658, 0.0459], ["Si", 0.3766, 0.1264, 0.0464], ["Ge", 0.1, 0.8627, 0.0423], ["Si", 0.3781, 0.6303, 0.0448], ["Ge", 0.6039, 0.363, 0.042], ["Si", 0.8758, 0.1348, 0.0484], ["Ge", 0.6221, 0.8778, 0.0421], ["Si", 0.875, 0.6257, 0.0467], ["Si", 0.0157, 0.2167, 0.9969], ["Ge", 0.2297, 0.0091, 0.0052], ["Si", 0.967, 0.7432, 0.99], ["Ge", 0.2653, 0.4752, 0.0046], ["Si", 0.4771, 0.2349, 0.9884], ["Ge", 0.7236, 0.0532, 0.9998], ["Si", 0.5227, 0.725, 0.997], ["Ge", 0.7321, 0.511, 0.0022], ["O", 0.4016, 0.2745, 0.7137], ["O", 0.9909, 0.8282, 0.7872], ["O", 0.3679, 0.3576, 0.9828], ["La", 0.7003, 0.8469, 0.9154], ["O", 0.2167, 0.3171, 0.6142], ["O", 0.0794, 0.5363, 0.6503], ["O", 0.2034, 0.1825, 0.8912], ["O", 0.0063, 0.9178, 0.497], ["O", 0.891, 0.1612, 0.6398], ["O", 0.6788, 0.1535, 0.7013], ["O", 0.5675, 0.317, 0.7993], ["O", 0.1305, 0.1289, 0.9858], ["Hf", 0.6161, 0.7301, 0.8108], ["O", 0.3696, 0.8779, 0.4691], ["O", 0.6267, 0.3675, 0.8825], ["O", 0.6432, 0.6259, 0.4688], ["O", 0.8172, 0.4754, 0.6715], ["O", 0.6098, 0.1565, 0.9801], ["Hf", 0.274, 0.9975, 0.6357], ["O", 0.3952, 0.3487, 0.8644], ["O", 0.2564, 0.0279, 0.5611], ["Hf", 0.603, 0.3983, 0.5653], ["O", 0.4941, 0.9103, 0.6761], ["O", 0.7931, 0.4773, 0.9492], ["O", 0.8588, 0.8068, 0.9629], ["O", 0.0274, 0.6158, 0.5761], ["O", 0.1601, 0.0255, 0.7695], ["Hf", 0.5794, 0.916, 0.6131], ["Hf", 0.0742, 0.229, 0.642], ["Hf", 0.9065, 0.3052, 0.7999], ["O", 0.9965, 0.3257, 0.6931], ["O", 0.8429, 0.7348, 0.5], ["O", 0.7239, 0.9084, 0.6665], ["O", 0.0333, 0.4682, 0.7866], ["Hf", 0.8038, 0.2841, 0.677], ["Hf", 0.3724, 0.8773, 0.9067], ["O", 0.0596, 0.6744, 0.9573], ["Hf", 0.404, 0.1326, 0.5499], ["O", 0.984, 0.3539, 0.5944], ["O", 0.2812, 0.7792, 0.7674], ["Hf", 0.2082, 0.3856, 0.8055], ["O", 0.5916, 0.5711, 0.7807], ["O", 0.2113, 0.482, 0.9476], ["Hf", 0.0154, 0.729, 0.5224], ["O", 0.2797, 0.9355, 0.7043], ["Hf", 0.4034, 0.6926, 0.6083], ["O", 0.8767, 0.3851, 0.4714], ["O", 0.7708, 0.9066, 0.7524], ["Hf", 0.0634, 0.5116, 0.7176], ["O", 0.5268, 0.9709, 0.8961], ["Hf", 0.3069, 0.119, 0.738], ["O", 0.4089, 0.6444, 0.6762], ["O", 0.8687, 0.1308, 0.7854], ["La", 0.5516, 0.1676, 0.8739], ["Hf", 0.1722, 0.0871, 0.837], ["O", 0.4379, 0.0575, 0.6129], ["Hf", 0.0769, 0.0064, 0.554], ["O", 0.2539, 0.8067, 0.6308], ["Hf", 0.6518, 0.5708, 0.6479], ["O", 0.7238, 0.2702, 0.5224], ["O", 0.7861, 0.7799, 0.8314], ["Hf", 0.2996, 0.7074, 0.8285], ["O", 0.0086, 0.8658, 0.687], ["O", 0.759, 0.0288, 0.8599], ["O", 0.4741, 0.281, 0.574], ["Hf", 0.865, 0.9654, 0.8095], ["O", 0.291, 0.2129, 0.7962], ["O", 0.288, 0.2482, 0.5091], ["Hf", 0.522, 0.4605, 0.8368], ["Hf", 0.7401, 0.5161, 0.7444], ["O", 0.432, 0.2068, 0.9355], ["Hf", 0.7771, 0.4716, 0.8851], ["O", 0.2187, 0.438, 0.7354], ["O", 0.0373, 0.55, 0.4951], ["O", 0.7403, 0.5276, 0.5884], ["O", 0.2859, 0.9528, 0.9546], ["O", 0.518, 0.4689, 0.5117], ["Hf", 0.7983, 0.1649, 0.5791], ["O", 0.1008, 0.0521, 0.62], ["O", 0.3523, 0.5378, 0.8145], ["Hf", 0.9469, 0.6413, 0.8127], ["O", 0.9509, 0.1296, 0.5476], ["Hf", 0.0786, 0.7272, 0.6389], ["O", 0.891, 0.694, 0.644], ["O", 0.5019, 0.0592, 0.5021], ["O", 0.0396, 0.8398, 0.5785], ["O", 0.7874, 0.3346, 0.7448], ["O", 0.4915, 0.0836, 0.7501], ["La", 0.1723, 0.4353, 0.5527], ["Hf", 0.122, 0.8587, 0.7413], ["O", 0.6045, 0.4252, 0.7003], ["O", 0.2724, 0.9365, 0.8522], ["O", 0.5406, 0.8243, 0.7563], ["O", 0.1895, 0.7395, 0.5004], ["O", 0.692, 0.0245, 0.5798], ["Hf", 0.8354, 0.7917, 0.697], ["O", 0.0752, 0.2516, 0.8121], ["Hf", 0.5667, 0.2669, 0.737], ["O", 0.7873, 0.0377, 0.9438], ["La", 0.346, 0.421, 0.6628], ["O", 0.5106, 0.5006, 0.6132], ["O", 0.1309, 0.1004, 0.4742], ["O", 0.8114, 0.4908, 0.8101], ["Hf", 0.9129, 0.5111, 0.6124], ["O", 0.1194, 0.6631, 0.8335], ["O", 0.852, 0.2906, 0.8648], ["O", 0.9386, 0.5796, 0.8773], ["Hf", 0.8888, 0.132, 0.8989], ["O", 0.9529, 0.2369, 0.9487], ["O", 0.9007, 0.6247, 0.743], ["Hf", 0.1217, 0.5942, 0.9021], ["O", 0.2232, 0.1487, 0.6791], ["O", 0.596, 0.7272, 0.6227], ["Hf", 0.3999, 0.7897, 0.7151], ["O", 0.2723, 0.7075, 0.8962], ["O", 0.289, 0.5688, 0.5873], ["Hf", 0.2865, 0.3242, 0.9151], ["O", 0.1709, 0.4341, 0.8694], ["O", 0.4528, 0.8379, 0.5745], ["O", 0.7111, 0.2993, 0.6154], ["O", 0.6946, 0.6661, 0.7052], ["O", 0.631, 0.6314, 0.9833], ["O", 0.4708, 0.7681, 0.8455], ["O", 0.6408, 0.5962, 0.8649], ["Hf", 0.625, 0.9772, 0.7199], ["O", 0.4909, 0.7823, 0.9489], ["O", 0.9992, 0.0328, 0.8586], ["O", 0.1326, 0.6858, 0.7083]]}, "structure_after_r2scan": {"lattice_angstrom": [[10.99, 0.0, 0.0], [0.0, 10.99, 0.0], [0.0, 0.0, 30.063]], "sites_fractional": [["Si", 0.029, 0.0061, 0.4517], ["Si", 0.2334, 0.2098, 0.4602], ["Si", 0.9802, 0.4833, 0.4522], ["Si", 0.2703, 0.7766, 0.4563], ["Si", 0.4747, 0.9813, 0.4572], ["Si", 0.7732, 0.2839, 0.4678], ["Si", 0.5365, 0.5271, 0.4615], ["Si", 0.7548, 0.7191, 0.457], ["Ge", 0.1286, 0.3634, 0.4156], ["Si", 0.3767, 0.1218, 0.4108], ["Ge", 0.1318, 0.8701, 0.4056], ["Si", 0.3829, 0.6269, 0.4174], ["Ge", 0.6248, 0.3708, 0.4166], ["Si", 0.8745, 0.1292, 0.42], ["Ge", 0.6331, 0.8726, 0.4188], ["Si", 0.8783, 0.6199, 0.4058], ["Si", 0.9972, 0.246, 0.3678], ["Ge", 0.2541, 0.004, 0.362], ["Si", 0.9996, 0.7481, 0.3631], ["Ge", 0.2547, 0.5007, 0.369], ["Si", 0.5003, 0.2503, 0.3669], ["Ge", 0.7521, 0.0038, 0.3692], ["Si", 0.5034, 0.7509, 0.3683], ["Ge", 0.7462, 0.4943, 0.3642], ["Si", 0.1236, 0.1264, 0.3199], ["Si", 0.3764, 0.3736, 0.3199], ["Si", 0.1236, 0.6264, 0.3199], ["Si", 0.3764, 0.8736, 0.3199], ["Si", 0.6236, 0.1264, 0.3199], ["Si", 0.8764, 0.3736, 0.3199], ["Si", 0.6236, 0.6264, 0.3199], ["Si", 0.8764, 0.8736, 0.3199], ["Si", 0.9986, 0.0014, 0.2752], ["Si", 0.2514, 0.2486, 0.2752], ["Si", 0.9986, 0.5014, 0.2752], ["Si", 0.2514, 0.7486, 0.2752], ["Si", 0.4986, 0.0014, 0.2752], ["Si", 0.7514, 0.2486, 0.2752], ["Si", 0.4986, 0.5014, 0.2752], ["Si", 0.7514, 0.7486, 0.2752], ["Ge", 0.1236, 0.3736, 0.2295], ["Si", 0.3764, 0.1264, 0.2295], ["Ge", 0.1236, 0.8736, 0.2295], ["Si", 0.3764, 0.6264, 0.2295], ["Ge", 0.6236, 0.3736, 0.2295], ["Si", 0.8764, 0.1264, 0.2295], ["Ge", 0.6236, 0.8736, 0.2295], ["Si", 0.8764, 0.6264, 0.2295], ["Si", 0.9986, 0.2486, 0.1828], ["Ge", 0.2514, 0.0014, 0.1828], ["Si", 0.9986, 0.7486, 0.1828], ["Ge", 0.2514, 0.5014, 0.1828], ["Si", 0.4986, 0.2486, 0.1828], ["Ge", 0.7514, 0.0014, 0.1828], ["Si", 0.4986, 0.7486, 0.1828], ["Ge", 0.7514, 0.5014, 0.1828], ["Si", 0.1236, 0.1264, 0.1371], ["Si", 0.3764, 0.3736, 0.1371], ["Si", 0.1236, 0.6264, 0.1371], ["Si", 0.3764, 0.8736, 0.1371], ["Si", 0.6236, 0.1264, 0.1371], ["Si", 0.8764, 0.3736, 0.1371], ["Si", 0.6236, 0.6264, 0.1371], ["Si", 0.8764, 0.8736, 0.1371], ["Si", 0.9962, 0.9982, 0.0919], ["Si", 0.2478, 0.2504, 0.0925], ["Si", 0.9977, 0.5016, 0.0922], ["Si", 0.2451, 0.7523, 0.09], ["Si", 0.4997, 0.001, 0.0918], ["Si", 0.7451, 0.2578, 0.0915], ["Si", 0.4984, 0.5019, 0.0917], ["Si", 0.7506, 0.7549, 0.0905], ["Ge", 0.1134, 0.369, 0.0451], ["Si", 0.3749, 0.1263, 0.0486], ["Ge", 0.1048, 0.8642, 0.0423], ["Si", 0.3792, 0.6326, 0.0454], ["Ge", 0.6063, 0.3669, 0.0425], ["Si", 0.8773, 0.1355, 0.0489], ["Ge", 0.6227, 0.8821, 0.0414], ["Si", 0.8775, 0.6276, 0.047], ["Si", 0.0207, 0.2148, 0.9984], ["Ge", 0.236, 0.0081, 0.006], ["Si", 0.9728, 0.7468, 0.9921], ["Ge", 0.2673, 0.4802, 0.0054], ["Si", 0.4711, 0.2402, 0.9933], ["Ge", 0.7242, 0.0598, 0.9995], ["Si", 0.5252, 0.7257, 0.9981], ["Ge", 0.7362, 0.5138, 0.0038], ["O", 0.3988, 0.2838, 0.711], ["O", 0.0014, 0.8312, 0.7861], ["O", 0.3747, 0.3664, 0.9841], ["La", 0.7071, 0.8411, 0.9181], ["O", 0.2213, 0.3204, 0.6121], ["O", 0.0832, 0.5384, 0.6494], ["O", 0.2013, 0.1902, 0.8903], ["O", 0.0064, 0.9195, 0.4958], ["O", 0.8935, 0.1674, 0.6381], ["O", 0.6865, 0.1633, 0.7016], ["O", 0.5754, 0.3376, 0.7939], ["O", 0.1366, 0.1288, 0.9874], ["Hf", 0.62, 0.7382, 0.8127], ["O", 0.3698, 0.881, 0.4703], ["O", 0.6377, 0.3711, 0.8816], ["O", 0.6442, 0.6269, 0.4704], ["O", 0.8269, 0.4818, 0.6695], ["O", 0.6084, 0.1663, 0.9793], ["Hf", 0.2742, 0.0019, 0.6342], ["O", 0.4102, 0.3505, 0.8695], ["O", 0.2595, 0.0321, 0.5606], ["Hf", 0.6046, 0.4044, 0.5641], ["O", 0.5072, 0.9168, 0.6766], ["O", 0.796, 0.4786, 0.9503], ["O", 0.867, 0.8192, 0.9658], ["O", 0.0339, 0.6199, 0.575], ["O", 0.1675, 0.0286, 0.7689], ["Hf", 0.5847, 0.921, 0.6128], ["Hf", 0.0766, 0.2318, 0.6391], ["Hf", 0.9074, 0.3094, 0.8006], ["O", 0.0035, 0.3279, 0.6903], ["O", 0.8425, 0.738, 0.4999], ["O", 0.7328, 0.9151, 0.6659], ["O", 0.034, 0.4737, 0.7866], ["Hf", 0.8097, 0.292, 0.6759], ["Hf", 0.3758, 0.8754, 0.9066], ["O", 0.0619, 0.6769, 0.958], ["Hf", 0.4071, 0.1361, 0.549], ["O", 0.9895, 0.3584, 0.5916], ["O", 0.289, 0.7785, 0.7664], ["Hf", 0.2058, 0.3916, 0.8035], ["O", 0.5949, 0.5845, 0.7817], ["O", 0.2128, 0.4839, 0.9483], ["Hf", 0.0168, 0.7322, 0.5209], ["O", 0.2892, 0.9395, 0.7036], ["Hf", 0.4095, 0.6977, 0.6081], ["O", 0.8773, 0.3896, 0.4722], ["O", 0.7836, 0.9144, 0.7508], ["Hf", 0.0575, 0.5146, 0.7164], ["O", 0.5361, 0.9641, 0.8979], ["Hf", 0.309, 0.1254, 0.7361], ["O", 0.4139, 0.6561, 0.6764], ["O", 0.8655, 0.1364, 0.7874], ["La", 0.5785, 0.1655, 0.8938], ["Hf", 0.1819, 0.0929, 0.8358], ["O", 0.44, 0.0601, 0.6126], ["Hf", 0.0805, 0.0087, 0.5519], ["O", 0.2573, 0.8127, 0.6299], ["Hf", 0.6594, 0.5759, 0.6468], ["O", 0.7251, 0.2744, 0.5211], ["O", 0.7952, 0.7806, 0.8297], ["Hf", 0.3029, 0.7031, 0.8274], ["O", 0.0172, 0.8707, 0.6859], ["O", 0.7741, 0.0206, 0.8615], ["O", 0.482, 0.2822, 0.5731], ["Hf", 0.8753, 0.9677, 0.8092], ["O", 0.2932, 0.2222, 0.7941], ["O", 0.2884, 0.2507, 0.509], ["Hf", 0.5282, 0.4611, 0.8379], ["Hf", 0.7397, 0.5209, 0.7453], ["O", 0.4194, 0.2, 0.9417], ["Hf", 0.7836, 0.478, 0.8859], ["O", 0.2152, 0.4444, 0.7344], ["O", 0.0389, 0.5518, 0.495], ["O", 0.7446, 0.5332, 0.5867], ["O", 0.2902, 0.9502, 0.9552], ["O", 0.514, 0.4734, 0.5114], ["Hf", 0.8012, 0.1718, 0.5776], ["O", 0.1017, 0.055, 0.6179], ["O", 0.3562, 0.5344, 0.8143], ["Hf", 0.9497, 0.6464, 0.8126], ["O", 0.9538, 0.1314, 0.5471], ["Hf", 0.0837, 0.7298, 0.637], ["O", 0.8971, 0.6987, 0.6429], ["O", 0.5049, 0.06, 0.502], ["O", 0.0443, 0.8425, 0.577], ["O", 0.8062, 0.3468, 0.7434], ["O", 0.4934, 0.0912, 0.7465], ["La", 0.1794, 0.4409, 0.5505], ["Hf", 0.1309, 0.8609, 0.7398], ["O", 0.614, 0.4298, 0.6996], ["O", 0.2814, 0.9467, 0.8533], ["O", 0.5518, 0.8376, 0.7584], ["O", 0.1919, 0.7401, 0.4999], ["O", 0.6956, 0.0318, 0.58], ["Hf", 0.843, 0.7975, 0.696], ["O", 0.0763, 0.2562, 0.811], ["Hf", 0.5629, 0.2725, 0.7341], ["O", 0.7791, 0.0502, 0.9421], ["La", 0.3383, 0.4348, 0.662], ["O", 0.5145, 0.5066, 0.6131], ["O", 0.1323, 0.1013, 0.4747], ["O", 0.8131, 0.4938, 0.8115], ["Hf", 0.9179, 0.515, 0.6097], ["O", 0.123, 0.6655, 0.8333], ["O", 0.8597, 0.2909, 0.8669], ["O", 0.9427, 0.586, 0.878], ["Hf", 0.9016, 0.1326, 0.8978], ["O", 0.9586, 0.2319, 0.9499], ["O", 0.9011, 0.6281, 0.7435], ["Hf", 0.1251, 0.5972, 0.9025], ["O", 0.2223, 0.1507, 0.6775], ["O", 0.6021, 0.733, 0.6226], ["Hf", 0.4138, 0.7998, 0.7162], ["O", 0.2733, 0.7106, 0.8954], ["O", 0.2903, 0.5735, 0.5901], ["Hf", 0.2891, 0.3271, 0.9156], ["O", 0.178, 0.4386, 0.8689], ["O", 0.4581, 0.8429, 0.5744], ["O", 0.7161, 0.3075, 0.6142], ["O", 0.7011, 0.6708, 0.7043], ["O", 0.637, 0.6356, 0.9845], ["O", 0.47, 0.7672, 0.8462], ["O", 0.6479, 0.603, 0.867], ["Hf", 0.6374, 0.9867, 0.7192], ["O", 0.4909, 0.7775, 0.9494], ["O", 0.011, 0.0344, 0.8565], ["O", 0.13, 0.6864, 0.7082]]}, "definitions": "The barrier for holes is the channel's valence edge less the insulator's, and that for electrons is the insulator's conduction edge less the channel's. By our own rule, the glass's valence edge passes over one filled level for every 20 anions, which in oxides usually puts it 0.2 to 0.7 eV under the highest, and with nitrogen can put it further. Its conduction edge passes over up to as many empty levels that are spread over fewer than ten atoms.", "run_times": ["r²SCAN and HSE06 on the channel's crystal in our DFT code (8 atoms): 120 s on 16 vCPUs (Intel Xeon).", "melt, quench and vibrations of the glass with PET-MAD, 6 runs (106 atoms): 1,339 to 1,938 s each on 4 vCPUs (AMD EPYC).", "r²SCAN relaxation of the glass in our DFT code, 6 runs (106 atoms): 173 to 441 s each on 16 vCPUs (AMD EPYC, Intel Xeon).", "levels of the glass in our DFT code, once with HSE06 and twice with dielectric-dependent PBE0, 6 runs (106 atoms): 516 to 2,639 s each on 16 vCPUs (AMD EPYC, Intel Xeon).", "melt and quench of the insulator on the channel with PET-MAD, 10 runs (216 atoms): 539 to 1,127 s each on 16 vCPUs (AMD EPYC, Intel Xeon).", "r²SCAN relaxation of the stack in our DFT code, 10 runs (216 atoms): 195 to 488 s each on 16 vCPUs (AMD EPYC, Intel Xeon)."]}